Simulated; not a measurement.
{"film": "amorphous In–Ga–Zn oxide (In:Ga:Zn = 1:4:1)", "defect": "one H in an oxygen vacancy", "method": "Plane-wave PAW DFT in VASP 6.6.1, with the potentials In_d, Ga_d_GW, Zn, O and H, at 450 eV, in a periodic amorphous cell of about 72 metal atoms, made self-consistent at the one k-point (¼, ¼, ¼). Each run begins with a rough one in PBEsol, which in a charged cell gives a BRMIX warning, as it starts from neutral atoms. Every run is a single point at a structure that r²SCAN relaxed in our DFT code, in a cell that a learned potential had quenched. A defect's structure is a minimum from a search about one site. It needn't be the lowest there, nor its charge the stable one. The cell has one defect for about 100 O, and a uniform background cancels any charge. Its O are matched to the perfect film's by the least movement, which also names any vacant site, and a distance from the defect is from the nearest of that site and its H. r²SCAN and LAK are meta-GGAs, and HSE06 is a screened hybrid. A quadrupole coupling, as NMR sees it, is C_Q = eQV_zz/h, where V_zz is the largest principal value in size of the electric field gradient at the nucleus, with the atoms at rest and no spin. η is that tensor's asymmetry, from 0 to 1, and near 1 the sign of C_Q means little. Q is 2.85783 for ²H, −25.58 for ¹⁷O, 772 for ¹¹⁵In, 107 for ⁷¹Ga and 122 for ⁶⁷Zn, in mb (Pyykkö, Mol. Phys. 116, 1328, 2018), the last good to 8%. The cores are frozen, so their polarisation is left out. The atoms described are any H, any hydroxyl's O, the nearest metal to any H on metal and, where electrons are trapped, the nearby metal or pair of metals whose spheres gain most s electrons in r²SCAN. Beside an H, those must also match the metals that hold the electrons in our DFT code. If that leaves no O or no metal, the most changed one is added, which is that within 4 Å whose 1s level the defect moves most, up or down. In, Ga and Zn count as bonded to O within 2.65, 2.35 and 2.5 Å, and to H within 2.45, 2.2 and 2.25, and H to O within 1.3.", "film's_making": "The film is modelled by 8 cubic, periodic and stoichiometric cells of 174 atoms, with no surface and no hydrogen of their own. A learned potential cooled each from a melt, at 10 K/ps from 1,900 to 700 K, at no pressure. r²SCAN relaxed the cells to zero pressure, though a cube keeps a shear stress of about 1 GPa, and aged them: it put a vacancy (neutral, and +2) or a proton at each O, or a hydride beside each metal atom, relaxed, undid that and relaxed again, and kept any form that was over 0.04 eV lower with no O–O or metal–metal bond. A wider search can still find lower ones. A sputtered or ALD film isn't made so, and its structure may differ.", "known_errors": "Against PySCF's r²SCAN with all electrons in 11 small molecules, the gradients at In, Ga and Zn were on average 10 to 12% too small with the usual potentials, and 2 to 4% with semicore ones, which free the next s and p shells. With either they were about 4% too small at O, and 3% too large at H. In four cells of amorphous InGaZnO₄, semicore potentials raised In's by 10%, Ga's by 9% and Zn's by 4%. No value here is corrected for that. In five defects' cells with the usual potentials, a cutoff of 600 eV or four k-points moved an element's in r²SCAN by under 1% on average. No larger cell was tried, and no second code has repeated a film.", "lab_check": "Against seven measured couplings of Zn, Ga and O in crystalline oxides and hydroxides, r²SCAN's median miss was 20%, which misses our bar of 15%, LAK's 20% and HSE06's 18%. r²SCAN's were 20 to 26% too small at three Ga, 43% at the one Zn, and up to 17% too large at three O. With semicore potentials, which we tried afterwards, its median miss was 18%. We found none at In or H, or in a film.", "series": "Quadrupole couplings: single H atoms in oxygen vacancies in amorphous In–Ga–Zn oxide (In:Ga:Zn = 1:4:1)", "cell": {"name": "cell 8, site 169", "atoms_with_no_defect": "In12 Ga48 Zn12 O102", "side_Å": 12.8, "film's_density_g/cm³": 5.53}, "charge": "+1", "hydrogen_is": "H on metal", "metals_about_the_vacant_site_in_the_perfect_film": "InGa2Zn", "atoms_within_4_Å_of_the_defect_or_described_below,_by_their_numbers_in_this_cell,_xyz_in_Å": "the vacant site: 0.04 0.07 0.25; H 173: 0.00 0.00 0.00; Ga 58: -0.16 -0.74 -1.39; In 5: -1.22 -1.20 1.69; O 97: -1.31 -2.16 -1.12; O 125: 1.47 -1.75 -1.59; Ga 36: 0.46 2.83 0.61; Zn 62: 2.69 -0.94 -0.28; O 149: 0.60 2.54 -1.25; O 95: -1.10 2.43 1.52; O 127: -1.09 0.18 -2.72; O 83: -2.83 -0.37 0.75; O 165: 2.73 0.92 -0.84; O 155: 0.37 -0.93 3.06; O 124: 1.77 2.08 1.65; O 85: 0.29 -2.81 1.11; O 92: 2.57 -0.93 1.62; Zn 71: 1.45 0.75 3.02; O 171: -2.18 2.07 -1.43; Ga 39: -0.57 2.03 -2.62; Ga 22: 1.58 -2.38 2.48; Ga 12: -2.89 0.53 -2.26; O 104: -2.15 0.28 3.24; Ga 45: 3.29 1.89 0.62; In 9: 0.10 -3.72 -0.79; Ga 51: 2.32 1.94 -2.36", "nuclei": [{"nucleus": "²H of atom 173", "is": "an H on metal", "neighbours_(and_how_many_O_each_metal_has)": "Ga at 1.58 Å (3 O), In at 2.41 Å (5 O); nearest O at 2.76 and 2.78 Å", "C_Q_MHz": {"r²SCAN": 0.068, "LAK": 0.071, "HSE06": 0.069}, "η": {"r²SCAN": 0.16, "LAK": 0.16, "HSE06": 0.17}}, {"nucleus": "¹⁷O of atom 125", "is": "the most changed O within 4 Å", "neighbours_(and_how_many_O_each_metal_has)": "Ga at 1.93 Å (3 O), Ga at 1.93 Å (4 O), Zn at 1.96 Å (4 O), In at 2.53 Å (6 O)", "from_the_defect_Å": 2.78, "in_the_perfect_film": "Ga at 1.83 Å (4 O), Zn at 1.88 Å (4 O), In at 2.15 Å (6 O)", "moved_from_there_Å": 0.49, "in_the_perfect_film_in_r²SCAN": {"C_Q_MHz": 5.02, "η": 0.5}, "C_Q_MHz": {"r²SCAN": 2.78, "LAK": -2.68, "HSE06": 2.86}, "η": {"r²SCAN": 0.98, "LAK": 0.97, "HSE06": 0.99}}, {"nucleus": "⁷¹Ga of atom 58", "is": "the nearest metal to an H on metal", "neighbours": "O at 1.84, 1.87 and 1.93 Å; H at 1.58 Å; nearest metal In at 3.05 Å", "from_the_defect_Å": 1.58, "in_the_perfect_film": "O at 1.88, 1.92, 1.95, 1.97 and 1.99 Å; nearest metal Ga at 2.79 Å", "moved_from_there_Å": 1.48, "in_the_perfect_film_in_r²SCAN": {"C_Q_MHz": 13.3, "η": 0.27}, "C_Q_MHz": {"r²SCAN": -17.5, "LAK": -17.4, "HSE06": -17.7}, "η": {"r²SCAN": 0.86, "LAK": 0.87, "HSE06": 0.89}}], "other_atoms_within_4_Å": {"columns": "the atom (and its neighbours), its distance from the defect in Å, C_Q in MHz in the perfect film in r²SCAN, the same here in r²SCAN, LAK and HSE06, and η here in r²SCAN", "rows": ["In 5 (5 O and 1 H, was 6 O) 2.30 154 -320 -318 -339 0.49", "O 97 (InGa2) 2.76 5.40 -3.41 -3.31 -3.49 0.86", "Ga 36 (4 O) 2.82 13.9 16.4 16.4 17.3 0.65", "Zn 62 (4 O) 2.86 20.1 23.8 24.3 24.3 0.61", "O 149 (Ga3Zn) 2.89 -3.83 -3.59 -3.44 -3.71 0.28", "O 95 (InGa2) 2.91 6.35 5.90 5.51 6.11 0.89", "O 127 (Ga3) 2.93 4.00 4.19 4.03 4.26 0.92", "O 83 (In2Ga, was In2Ga2) 2.94 3.99 -3.43 -3.19 -3.61 0.65", "O 165 (Ga2Zn) 3.00 5.37 5.78 5.51 5.89 0.58", "O 155 (In2GaZn) 3.00 1.62 1.28 1.15 1.40 0.54", "O 124 (Ga2Zn) 3.00 4.60 4.96 4.59 5.14 0.29", "O 85 (In2Ga2) 3.02 -1.55 1.67 1.55 -1.76 0.95", "O 92 (Ga2Zn2) 3.05 4.51 4.10 3.93 4.21 0.61", "Zn 71 (5 O) 3.19 -17.5 -16.6 -16.9 -17.0 0.27", "O 171 (In2Ga2, was InGa2) 3.33 3.40 4.04 3.90 4.09 0.37", "Ga 39 (5 O) 3.37 -7.2 -11.5 -11.5 -12.0 0.54", "Ga 22 (5 O, was 6 O) 3.65 20.6 19.4 19.7 19.8 0.37", "Ga 12 (4 O) 3.71 17.9 33.0 33.0 34.1 0.23", "O 104 (In3Ga) 3.71 3.30 3.17 2.92 3.33 0.21", "Ga 45 (4 O) 3.75 -4.8 -5.3 -5.4 -5.6 0.41", "In 9 (6 O) 3.80 -58 195 194 205 0.83", "Ga 51 (5 O) 3.84 -19.7 -21.3 -21.4 -22.0 0.72"]}, "run_times": ["r²SCAN ground state, with core levels and field gradients, in VASP, 2 runs (174 atoms): 707 to 799 s each on 16 vCPUs (AMD EPYC).", "LAK ground state, with core levels and field gradients, in VASP (174 atoms): 892 s on 16 vCPUs (AMD EPYC).", "HSE06 ground state, with core levels and field gradients, in VASP (174 atoms): 4,010 s on 16 vCPUs (AMD EPYC)."]}